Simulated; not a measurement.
{"formula": "BaCu2Sn2", "space_group": "C2/m", "property": "optical response and colour of a metal", "method": {"name": "r²SCAN", "program": "dft", "known_error": "In our tests on 21 metals, its reflectance near 633 nm missed the measured one by 4 percentage points in the median, but by 19 to 28 in copper, TiN and AuAl₂, and in an earlier test by 38 in VN."}, "notes": ["The spectrum is that of independent particles, without local fields or spin–orbit coupling. The free electrons' damping isn't calculated, but taken as 0.1 eV. The transitions between bands are smeared by 0.1 eV, and their lifetimes, which would smooth peaks and dips, are left out.", "A reflectance is a flat surface's at normal incidence, and the colour is that of its mirror reflection in daylight. They and ε are means over polarisations. The film is free-standing and has that mean ε, and the sunlight is AM1.5G. The sphere is far smaller than the wavelength, and a value for a range is a mean over photon energy. The dip is the lowest clear local minimum from 390 to 750 nm, and its place is only rough.", "r²SCAN puts the filled d bands of Cu too high, so any transitions from them begin too low, in a true metal by some tenths of an eV.", "The lowest plasmon is taken as the first energy at which ε₁ rises through zero with an ε₂ under 2, or under 5 if that zero is sharp. The strongest peak of energy loss can lie far higher. Over 8 eV ε₁ often grazes zero, so the plasmon can be many eV wide, and another zero could have counted. Its energy hasn't been tested against measurement."], "caution": "The crystal's structure or ground state is in some doubt; see the notes after the results.", "structure": {"cell": {"a": 11.981, "b": 4.359, "c": 4.893, "beta": 106.76}, "sites": [["Ba", "2a", 0, 0, 0], ["Cu", "4i", 0.2586, 0, 0.867], ["Sn", "4i", 0.34, 0, 0.4226]], "relaxed_in": "r²SCAN", "starting_structure": "a calculated one, made by putting other elements into a structure from the Materials Project or the Crystallography Open Database and relaxing it with the learned potential PET-OMat"}, "values": {"unscreened_plasma_energy_of_free_electrons_eV": 3.97, "least_unscreened_plasma_energy_over_polarisations_eV": 3.49, "polarisation_of_plasmon_and_onset": "in the direction in which the crystal conducts best", "lowest_plasmon_eV": 11.68, "interband_onset_eV": null, "reflectance_percent": {"450 nm": 47, "550 nm": 51, "633 nm": 46, "650 nm": 45}, "permittivity_at_633_nm": {"ε1": 6.5, "ε2": 16}, "dip_in_reflectance": {"wavelength_nm": 690, "reflectance_percent": 45}, "interband_ε2": {"0.5 eV": 18, "0.75 eV": 17, "1 eV": 14, "1.25 eV": 15, "1.5 eV": 17, "2 eV": 16, "3 eV": 13, "5 eV": 6.5}, "colour_CIELAB": {"L*": 76, "a*": -3, "b*": 2, "C*": 4}, "sunlight_absorbed_by_an_opaque_piece_percent": 50, "daylight_through_a_10_nm_film_percent": 26, "width_of_hyperbolic_range_eV": 0.0, "absorption_of_a_small_sphere_in_water_um2_per_um3": {"400 to 700 nm": 16, "700 to 1350 nm": 7.1}, "mean_interband_ε2_from_800_to_2500_nm": 16}, "ground_state": {"method": "r²SCAN", "program": "dft", "energy_above_hull_meV_per_atom": 34, "magnetic_order": "none"}, "notes_on_the_results": {"notes": ["The free electrons' plasma energy is 3.97 eV (4.4 at 26° from a, 4.0 along b and 3.5 at 43° from c). The plasmon is given for light polarised in the direction in which the crystal conducts best. That polarisation's ε₁ first rises through zero at 1.41 eV, but with an ε₂ of 15 that is too damped to count as a plasmon. The lowest zero that is sharp, or has little loss, is the plasmon at 11.68 eV.", "Up to 8 eV, the mean ε₂ of the transitions between bands has a local peak of 19 at 2.2 eV. For light polarised in the direction in which the crystal conducts best, the ε₂ of the transitions between bands is already over 1 at 0.3 eV, the lowest energy that is looked at, so no onset is given. A clear window, in which it stays under 1 just above the plasmon, is looked for only where the plasmon lies under 5 eV.", "At 633 nm, depending on the polarisation, the reflectance runs from 42 to 52%, a contrast of 10 points.", "The absorption of a small sphere of it in water has no strong, clear peak between 0.5 and 5 eV, but rises to 81 μm² per μm³ by 5 eV. The sphere's plasmon needs ε₁ near −3.5 and a small ε₂.", "From 2.16 eV to 4.26 eV, ε₁ is negative for one polarisation and positive for another, and that is the widest of several such stretches. But to count as hyperbolic it has to be larger in size than ε₂ in both, and no such range is 0.05 eV wide. Within that stretch it comes nearest at 2.40 eV, where ε is −4.8 + 14i at 13° from a and 9.2 + 18i at 29° from c.", "The remaining notes are on the crystal's structure and ground state.", "Learned potentials relaxed some other structures of this formula and put them higher, and DFT didn't calculate them, so one may still be lower."]}, "run_times": {"this_property": ["r²SCAN single point with independent-particle optics (5 atoms, 480 k-points, 240-point k-mesh for the optics, 79 bands, k·p interpolation between the k-points): 80 s on 4 vCPUs (Intel Xeon)."]}}